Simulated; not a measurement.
{"formula": "KBr", "space_group": "Fm-3m", "property": "the optical frequencies, with the atoms that move in each", "method": {"name": "lattice dynamics at Γ, starting from the crystal as relaxed in optB86b-vdW", "program": "VASP 6.6.1", "run_in": "optB86b-vdW", "as_run": ["VASP calculated the vibrations at Γ from displacements in optB86b-vdW, for the relaxed crystal."], "in_general": "The harmonic frequencies at the zone centre of the primitive cell are calculated in the ground state's own method and magnetic order, for a metal or an insulator. They leave out the longitudinal shift, anharmonicity and the rest of the zone, so they can't show that a crystal is stable. Against 15 or more crystals' measurements, r²SCAN's and HSE06's highest frequency was typically 2 or 3% off, more if soft. Our DFT code gives the force constants, or VASP the forces on displaced atoms, from which our own scripts take them. The scripts impose the crystal's symmetry and the acoustic sum rule, and find the modes."}, "notes": ["VASP calculated the vibrations at Γ from displacements in optB86b-vdW, for the relaxed crystal."], "structure": {"cell": {"a": 6.56}, "sites": [["K", "4a", 0, 0, 0], ["Br", "4b", 0.5, 0.5, 0.5]], "relaxed_in": "optB86b-vdW", "starting_structure": "a measured one from the Crystallography Open Database"}, "values": {"lowest_optical_vibration_at_Γ_in_cm⁻¹": 120, "highest_vibration_at_Γ_without_the_longitudinal_shift_in_cm⁻¹": 120}, "notes_on_the_results": {"notes": ["Optical vibrations at Γ in cm⁻¹: 120 (×3). Its kinetic energy is 67% K and 33% Br. In a polar crystal these are the transverse frequencies.", "Each element's frequency in cm⁻¹, if one of its atoms moved in every primitive cell, all in step, with the other atoms held, as a root mean square over sites and directions: K 99 and Br 69. The root mean square of all the frequencies at Γ, with the three acoustic ones as zero, is 85 cm⁻¹."]}, "run_times": {"this_calculation": ["VASP, optB86b-vdW forces in one displaced cell for Γ phonons, 2 runs (2 atoms, 5×5×5 k-mesh): 20 to 21 s each on 16 vCPUs."]}}